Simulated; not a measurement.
{"material": "amorphous Zr₄₃Si₃₁Ta₂₆ oxide", "family": "amorphous high-κ oxides", "design": {"base": "Zr", "second": "Ta", "second_percent": 26, "third": "Si", "third_percent": 31, "fourth": null, "fourth_percent": 0, "nitrogen": 0}, "nominal_atomic_percent": {"O": 68.05, "Si": 9.9, "Ta": 8.31, "Zr": 13.74}, "method": "One cell of this glass, which learned potentials quenched from the melt and DFT then relaxed. One cell's values scatter about the glass's. Springs kept the hot anions from pairing. So fast a quench leaves more disorder than a real glass has, and the composition may really crystallise or unmix. VASP then calculated the cells in r²SCAN+rVV10 at one k-point, without spin. A cell counts as relaxed if no force is over 0.15 eV/Å. A learned potential proposes how the ions follow a strain or a field, and directions in which it slides are pinned. That can leave one cell's modulus a fifth too high. The moduli are Voigt's averages, an upper bound. Neighbours are counted within 1.32 times the cation's usual distance to its three nearest anions, and their means are over the cations. The mean bond length averages each kind of bond's median. The formation energy is from the elements' crystals and molecules, whose runs had their own cutoff and k-meshes, with no correction. The electrons' responses are plain r²SCAN's. The spectrum is of independent electrons on a finer mesh, with the empty bands raised by HSE06's shift. Tauc's line is fitted where α is 30,000 to 200,000 per cm, and no gap is given where it ends well below the cells' lowest transitions. The index is at 633 nm, from ε∞ in a finite field, with that spectrum's dispersion.", "check_against_measurements": {"summary": "Against measurements on dense films and bulk glasses of oxides and oxynitrides, this method's mean error, and its root-mean-square error in a change, were: density 1% low and 5% (45 cases); Young's modulus 18% low and 21% (29 cases); index 1% high and 3% (34 cases); dielectric constant κ 3% low and 37% (76 cases); Tauc gap 13% low and 23% (31 cases, and 1 with no value). Over amorphous materials of all sorts, they were 1% high and 2% for 50 bond lengths, and 1% high and 13% for 53 coordination numbers. No formation energy or thermal conductivity was compared.", "properties": {"density": {"bar": "met", "least_change_taken_as_resolved": "12%"}, "Young's modulus": {"bar": "missed, with an error in a change of 21% (23% among films), against a bar of 11% and 64% for predicting no change", "least_change_taken_as_resolved": "26%"}, "refractive index": {"bar": "missed, with an error in a change of 4.1% among films, against a bar of 3.5% and 19% for predicting no change", "least_change_taken_as_resolved": "7%"}, "dielectric constant κ": {"bar": "missed, with an error in a change of 37% (45% among films), against a bar of 15% and 90% for predicting no change", "least_change_taken_as_resolved": "57%"}, "Tauc gap": {"bar": "missed, with an error in a change of 23%, against a bar of 9% and 39% for predicting no change", "least_change_taken_as_resolved": "26%"}, "mean bond length": {"bar": "missed, with an error in a change of 2.7% among films, against a bar of 2% and 22% for predicting no change", "least_change_taken_as_resolved": "4%"}, "mean coordination number": {"bar": "missed, with an error in a change of 13% (15% among films), against a bar of 10% and 69% for predicting no change", "least_change_taken_as_resolved": "17%"}}}, "known_limit": "In the comparison with measurements, five of nine films with much La or Zr had a calculated κ of 1.6 to 1.8 times the measured one, though two of LaLuO₃ had a third too little. So a rise in κ that comes from adding either may not be real.", "atoms_in_the_cell": {"O": 68, "Si": 10, "Ta": 8, "Zr": 14}, "density_g_per_cm3": 5.114, "youngs_modulus_gpa": 84.127, "mean_coordination": 5.281, "mean_bond_length_angstrom": 1.953, "formation_energy_ev_per_atom": -3.239, "static_dielectric_constant": 13.545, "refractive_index": 1.946, "tauc_gap_ev": 5.092, "bulk_modulus_gpa": 75.571, "shear_modulus_gpa": 32.0, "electronic_dielectric_constant": 3.672, "hse06_gap_between_levels_at_gamma_ev": 5.016, "failures": [], "structure_from_the_learned_potential": {"cubic_cell_side_angstrom": 11.063, "positions_angstrom": {"O": [[4.625, 8.106, 5.916], [7.51, 8.171, 7.177], [1.34, 5.035, 0.248], [8.468, 3.739, 0.831], [7.694, 5.987, 4.913], [2.524, 3.126, 7.784], [3.014, 2.992, 5.309], [0.536, 4.547, 8.063], [3.161, 9.874, 2.023], [8.187, 10.446, 1.164], [7.912, 1.418, 7.174], [2.992, 5.22, 3.736], [4.584, 9.301, 8.968], [6.997, 10.568, 9.178], [9.0, 8.993, 3.438], [4.485, 0.976, 0.576], [6.823, 8.748, 4.607], [10.394, 4.048, 10.201], [0.814, 8.806, 8.219], [0.542, 6.108, 2.337], [6.907, 6.798, 0.955], [6.68, 0.321, 3.255], [5.826, 10.734, 6.03], [8.585, 0.309, 5.002], [0.347, 2.29, 4.454], [8.844, 2.812, 3.562], [10.059, 0.731, 2.743], [1.607, 0.928, 1.323], [3.285, 5.267, 9.633], [4.893, 4.813, 5.33], [5.447, 2.262, 6.64], [9.965, 6.519, 6.82], [9.506, 10.663, 8.291], [10.311, 7.123, 4.516], [6.144, 2.855, 3.945], [5.228, 4.17, 8.412], [7.874, 3.468, 5.711], [1.435, 7.426, 5.954], [6.077, 4.913, 2.616], [4.321, 6.504, 1.376], [0.591, 4.945, 5.421], [1.969, 9.755, 4.668], [10.178, 2.302, 6.762], [9.008, 5.27, 2.799], [2.251, 2.636, 10.33], [2.884, 7.604, 3.459], [7.932, 8.39, 10.208], [3.168, 5.501, 6.963], [9.496, 6.998, 0.862], [9.297, 1.321, 10.47], [4.486, 9.766, 3.976], [11.003, 3.18, 2.042], [8.289, 5.802, 9.915], [3.275, 3.768, 1.745], [0.587, 9.107, 2.217], [5.541, 4.762, 10.991], [6.851, 2.387, 9.8], [5.575, 6.701, 9.188], [0.642, 0.306, 6.569], [10.825, 6.915, 9.598], [4.229, 0.816, 8.722], [2.412, 10.587, 9.996], [10.234, 9.427, 6.006], [2.829, 10.118, 7.303], [10.715, 9.521, 10.511], [8.634, 3.789, 8.272], [1.73, 8.137, 10.815], [3.817, 1.578, 2.981]], "Si": [[5.489, 9.33, 5.27], [0.539, 8.309, 9.731], [0.126, 6.457, 5.71], [2.945, 9.193, 3.519], [10.36, 2.292, 3.236], [5.726, 5.733, 1.236], [3.468, 10.452, 8.788], [4.944, 5.28, 9.559], [8.67, 2.879, 6.953], [8.152, 6.978, 11.01]], "Ta": [[9.807, 0.146, 6.59], [1.261, 9.506, 6.478], [8.531, 10.729, 2.974], [7.699, 4.455, 3.807], [2.967, 2.049, 0.907], [1.702, 4.267, 9.576], [8.59, 3.006, 10.247], [4.108, 3.791, 6.882]], "Zr": [[3.525, 6.497, 5.328], [1.5, 10.005, 0.639], [6.093, 1.194, 8.44], [8.811, 10.411, 10.213], [6.766, 1.438, 5.233], [2.519, 5.848, 1.89], [10.349, 4.787, 1.154], [8.406, 7.805, 5.432], [4.213, 3.566, 3.718], [4.856, 0.113, 2.355], [9.855, 5.562, 8.608], [6.359, 8.48, 8.748], [10.409, 7.702, 2.56], [1.05, 3.162, 6.124]]}}, "structure_relaxed_by_dft": {"cubic_cell_side_angstrom": 10.995, "positions_angstrom": {"O": [[4.6, 8.079, 5.892], [7.45, 8.172, 7.114], [1.342, 5.007, 0.265], [8.446, 3.69, 0.857], [7.635, 5.984, 4.888], [2.506, 3.086, 7.742], [3.013, 2.973, 5.262], [0.498, 4.456, 7.944], [3.127, 9.849, 1.976], [7.988, 10.394, 1.142], [7.856, 1.4, 7.124], [2.969, 5.207, 3.698], [4.482, 9.218, 9.026], [6.899, 10.501, 9.109], [8.945, 8.94, 3.389], [4.454, 0.97, 0.481], [6.773, 8.738, 4.526], [10.395, 3.983, 10.123], [0.8, 8.718, 8.198], [0.555, 6.09, 2.343], [6.895, 6.796, 0.977], [6.611, 0.354, 3.262], [5.785, 10.684, 6.02], [8.537, 0.297, 4.95], [0.345, 2.176, 4.441], [8.796, 2.779, 3.549], [9.983, 0.71, 2.648], [1.582, 0.974, 1.366], [3.272, 5.203, 9.602], [4.874, 4.807, 5.3], [5.419, 2.249, 6.581], [9.907, 6.474, 6.78], [9.423, 10.582, 8.253], [10.241, 7.086, 4.482], [6.132, 2.869, 3.908], [5.208, 4.047, 8.399], [7.833, 3.496, 5.69], [1.432, 7.357, 5.907], [6.03, 4.924, 2.62], [4.318, 6.546, 1.326], [0.569, 4.877, 5.339], [1.932, 9.731, 4.646], [10.107, 2.281, 6.724], [8.979, 5.257, 2.779], [2.191, 2.608, 10.258], [2.884, 7.59, 3.432], [7.866, 8.327, 10.101], [3.141, 5.471, 6.939], [9.477, 6.985, 0.832], [9.373, 1.26, 10.475], [4.439, 9.759, 3.937], [10.981, 3.168, 2.054], [8.262, 5.743, 9.878], [3.304, 3.796, 1.697], [0.62, 9.107, 2.278], [5.552, 4.73, 10.946], [6.869, 2.299, 9.826], [5.561, 6.611, 9.086], [0.639, 0.303, 6.591], [10.871, 6.758, 9.554], [4.177, 0.813, 8.668], [2.291, 10.56, 9.915], [10.167, 9.359, 5.968], [2.824, 10.034, 7.257], [10.598, 9.392, 10.478], [8.566, 3.738, 8.262], [1.727, 8.095, 10.837], [3.86, 1.577, 2.888]], "Si": [[5.44, 9.306, 5.218], [0.557, 8.209, 9.714], [0.122, 6.39, 5.655], [2.895, 9.185, 3.477], [10.308, 2.249, 3.209], [5.704, 5.739, 1.234], [3.402, 10.387, 8.758], [4.924, 5.202, 9.513], [8.606, 2.865, 6.921], [8.119, 6.946, 10.942]], "Ta": [[9.734, 0.155, 6.559], [1.242, 9.431, 6.448], [8.443, 10.673, 2.941], [7.657, 4.444, 3.791], [2.967, 2.06, 0.904], [1.653, 4.228, 9.499], [8.61, 2.922, 10.226], [4.084, 3.775, 6.833]], "Zr": [[3.494, 6.477, 5.281], [1.414, 10.017, 0.651], [6.031, 1.223, 8.398], [8.708, 10.34, 10.149], [6.713, 1.428, 5.187], [2.52, 5.872, 1.835], [10.329, 4.768, 1.161], [8.352, 7.797, 5.381], [4.207, 3.569, 3.656], [4.868, 0.074, 2.231], [9.785, 5.504, 8.54], [6.263, 8.43, 8.671], [10.366, 7.679, 2.541], [1.048, 3.103, 6.093]]}}, "run_times": ["melt and quench on the learned potential PET-MAD-S 1.6 (with VASP's single points, to correct its pressure), 6 runs (97 to 101 atoms): 6,106 to 6,948 s each on 4 vCPUs (AMD EPYC).", "r²SCAN+rVV10 relaxation in VASP, 6 runs (97 to 101 atoms): 242 to 1,680 s each on 16 vCPUs (AMD EPYC, Intel Xeon).", "r²SCAN response to a field in VASP, 4 runs (97 to 100 atoms): 1,024 to 3,305 s each on 16 vCPUs (AMD EPYC, Intel Xeon).", "r²SCAN+rVV10 force constants in VASP, 4 runs (97 to 100 atoms): 475 to 877 s each on 16 vCPUs (AMD EPYC).", "r²SCAN+rVV10 elastic constants in VASP, 6 runs (97 to 101 atoms): 806 to 1,534 s each on 16 vCPUs (AMD EPYC, Intel Xeon).", "HSE06 levels in VASP, 4 runs (97 to 100 atoms): 160 to 315 s each on 16 vCPUs (AMD EPYC).", "r²SCAN optical spectrum in VASP, 4 runs (97 to 100 atoms): 620 to 913 s each on 16 vCPUs (AMD EPYC)."]}